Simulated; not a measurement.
{"material": "amorphous Si₁₅Ge₅Te₄₅Se₃₅", "nominal_atomic_percent": {"Ge": 5.0, "Se": 35.0, "Si": 15.0, "Te": 45.0}, "how_its_cells_were_made": "A learned potential (a NEP) cooled 6 melts of about 100 atoms (starting temperature 1200 K) at 0.7 K/ps, under 0.3 GPa, and another, PET-MAD, annealed them. VASP, in r²SCAN+rVV10 without spin, then relaxed each glass's atoms and volume at 0 K. The melts were cooled under a load, which was chosen to bring six trial glasses near their measured densities. So fast a quench leaves more disorder than a real glass has, and the composition may really crystallise or unmix.", "caution": "Some of these results are doubtful; see the notes after them.", "cell": "Number 4 of 6. One cell's values scatter about the glass's.", "atoms_in_the_cell": {"Ge": 5, "Se": 35, "Si": 15, "Te": 45}, "structure": {"method": "A learned potential's quench, last relaxed in r²SCAN+rVV10 by our DFT code.", "cubic_cell_side_angstrom": 15.079, "positions_angstrom": {"Ge": [[0.9, 5.59, 0.89], [12.28, 12.84, 7.59], [3.6, 9.82, 4.32], [6.87, 0.31, 0.94], [13.57, 4.99, 8.68]], "Se": [[2.55, 14.37, 4.1], [0.27, 3.38, 1.39], [12.65, 3.28, 12.63], [6.27, 2.43, 1.9], [9.01, 14.41, 1.51], [5.44, 3.46, 11.75], [13.93, 0.55, 10.61], [5.52, 13.61, 1.85], [11.92, 11.07, 6.11], [3.92, 10.55, 2.08], [7.84, 3.5, 8.73], [4.44, 2.11, 5.02], [1.5, 5.57, 13.66], [14.5, 12.9, 8.47], [11.89, 14.85, 6.32], [5.3, 6.48, 13.93], [9.03, 3.48, 12.39], [12.4, 0.93, 2.1], [1.83, 13.18, 0.61], [3.98, 3.62, 8.35], [2.24, 6.41, 7.23], [3.08, 1.46, 1.37], [14.07, 6.81, 1.59], [14.63, 0.62, 14.3], [9.48, 2.01, 4.09], [10.84, 1.39, 9.84], [9.66, 3.03, 0.73], [12.99, 12.65, 0.97], [11.17, 12.94, 9.7], [11.31, 14.93, 13.49], [7.22, 6.4, 10.92], [5.2, 8.02, 4.25], [3.38, 6.65, 10.76], [2.92, 6.56, 1.67], [6.18, 6.37, 7.51]], "Si": [[3.33, 14.33, 1.91], [10.91, 3.28, 11.1], [2.69, 1.55, 3.66], [6.1, 8.32, 6.34], [3.13, 6.94, 14.5], [12.78, 14.72, 0.2], [1.75, 11.18, 1.72], [5.21, 5.73, 11.77], [13.33, 13.42, 10.35], [2.51, 5.19, 9.16], [4.24, 5.33, 6.84], [8.29, 3.23, 2.55], [13.09, 1.04, 12.68], [10.16, 1.23, 2.06], [7.45, 4.13, 10.87]], "Te": [[13.74, 7.55, 7.99], [4.55, 4.6, 4.41], [10.51, 6.37, 2.92], [6.73, 12.87, 8.65], [4.46, 14.07, 13.22], [1.38, 11.79, 11.45], [8.74, 7.03, 14.3], [3.04, 14.48, 9.21], [4.41, 9.56, 7.75], [0.48, 11.34, 3.9], [7.54, 9.86, 9.49], [9.66, 9.64, 11.31], [7.95, 11.36, 4.66], [12.01, 9.87, 2.84], [8.23, 8.93, 1.24], [8.26, 1.07, 9.39], [0.35, 1.73, 6.86], [5.32, 10.51, 11.12], [0.46, 4.18, 10.23], [8.85, 11.88, 12.73], [1.24, 8.81, 4.55], [0.65, 2.95, 4.13], [13.13, 3.33, 6.71], [14.13, 14.68, 5.22], [12.03, 12.5, 3.79], [11.31, 5.46, 9.89], [8.52, 9.04, 6.02], [11.42, 6.87, 14.46], [10.33, 10.65, 0.75], [12.85, 4.49, 1.98], [8.5, 13.23, 6.58], [12.3, 9.29, 13.28], [6.91, 0.22, 13.39], [0.51, 9.69, 0.1], [11.05, 6.02, 5.63], [7.85, 5.53, 3.47], [13.62, 7.04, 5.3], [2.83, 0.57, 11.69], [5.36, 0.23, 8.0], [6.57, 10.62, 13.57], [14.39, 7.95, 11.74], [0.49, 9.61, 9.94], [2.82, 9.3, 13.73], [13.97, 12.22, 12.49], [4.08, 11.68, 6.07]]}}, "density": {"method": "The volume that VASP's r²SCAN+rVV10 gave after the learned potential's quench.", "known_error": "It was about 4% under the measured density in 32 chalcogenide glasses and films.", "g_per_cm3": 4.5}, "thermal_conductivity": {"method": "Calculated by the harmonic theory of Allen and Feldman, in r²SCAN+rVV10 without spin, by our plane-wave PAW DFT code. That relaxed the cell's atoms again at its volume, to 0.003 eV/Å, and found its force constants by perturbation theory, at 300 eV and Γ. They were interpolated to 4×4×4 wavevectors, with the long-ranged forces of the Born charges. A mode's diffusivity sums its couplings to the others by the heat flux, and we gave that sum's delta function a Gaussian's standard deviation of 0.35 meV, which is four spacings of the lower half of the modes. The modes have Bose–Einstein statistics, and the structure is frozen at every temperature. Anharmonicity, the long free paths of sound waves, any electrons' heat and a film's interfaces are left out.", "known_error": "It usually reads low, and it failed its check on changes. For about 35 chalcogenide glasses and films at room temperature, it gave a median of about 0.75 of the measured value, and 0.6 to 1.15 for eight in ten. Most bulk selenides read about 0.7, as did Ge₂Sb₂Te₅, the best-measured film, while one laboratory's films and two Te-rich glasses mostly read high. It followed the changes among bulk Ge–Ga–Se glasses, but among like tellurides it did worse than assuming none. Other temperatures are unchecked, and many such glasses soften or crystallise below 600 K.", "at_300_k_w_per_m_k": 0.114, "along_x_y_and_z_at_300_k_w_per_m_k": [0.124, 0.104, 0.114], "by_temperature_w_per_m_k": {"100 K": 0.106, "150 K": 0.11, "200 K": 0.112, "250 K": 0.114, "300 K": 0.114, "400 K": 0.115, "500 K": 0.115, "600 K": 0.116}}, "dielectric_response": {"method": "Perturbation theory in r²SCAN+rVV10 by our DFT code, on one shifted k-point, with the ions' part from the harmonic modes at Γ. One soft mode can dominate that part in a cell.", "known_error": "These weren't checked against measurements, and defect levels in a quenched cell's gap can inflate them. In 99 chalcogenide cells the electronic constant was a median 6% above that of a method in VASP, and the static one 9%.", "electronic_dielectric_constant": 8.54, "static_dielectric_constant": 17.1, "mean_born_charges_e": {"Ge": 2.43, "Se": -1.39, "Si": 2.37, "Te": 0.02}}, "notes_on_the_results": {"caution": ["Some or all of this glass's cells have partly unmixed, into domains about as wide as a cell. So the values can depend on the cell's size, and needn't be a uniform glass's. "]}, "run_times": ["r²SCAN+rVV10 relaxation, perturbation theory with a field and Allen–Feldman sums in our DFT code (100 atoms): 2,912 s on 16 vCPUs (AMD EPYC)."]}